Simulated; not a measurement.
{"formula": "Ba3Bi5", "space_group": "Fdd2", "property": "plasma frequency and Fermi velocity", "method": {"name": "r²SCAN+rVV10", "program": "The DFT code and BoltzTraP2 26.3.1", "known_error": "In our tests on 28 metals, its plasma frequencies missed the measured ones by 13% in the median and were mostly too high, most of all in the magnets Fe and FeSn, at 1.7 and 2.6 times the measured."}, "notes": ["BoltzTraP2 interpolated the bands from 1109 irreducible k-points. The sums over the Fermi surface are at 300 K, without spin–orbit coupling. The plasma frequency is Drude's, unscreened. All electrons are taken to have one mean free path λ, which isn't calculated. Correlations that make electrons heavier are left out."], "structure": {"cell": {"a": 7.11, "b": 21.784, "c": 15.981}, "sites": [["Ba", "8a", 0, 0, 0], ["Ba", "16b", 0.0331, 0.1673, 0.5124], ["Bi", "8a", 0, 0, 0.4416], ["Bi", "16b", 0.0274, 0.1598, 0.0887], ["Bi", "16b", 0.0893, 0.1948, 0.9025]], "relaxed_in": "r²SCAN+rVV10", "starting_structure": "a calculated one from the Alexandria database"}, "values": {"plasma_frequency_eV": 2.6, "rms_fermi_velocity_1e5_m_per_s": 5.14, "resistivity_times_mean_free_path_1e-16_ohm_m2": 39.7, "lowest_plasma_frequency_eV": 1.52, "highest_plasma_frequency_eV": 3.03, "resistivity_times_mean_free_path_along_best_axis_1e-16_ohm_m2": 30.3, "resistivity_times_mean_free_path_along_worst_axis_1e-16_ohm_m2": 88.0}, "ground_state": {"method": "r²SCAN+rVV10", "program": "dft", "energy_above_hull_meV_per_atom": 2, "magnetic_order": "none"}, "notes_on_the_results": {"notes": ["The plasma frequency is 3.03 eV along a, 2.97 along b and 1.52 along c, with a root mean square of 2.60. On their own k-mesh, these sums have 0.38 states per eV and atom at the Fermi level.", "The resistivity times λ is 30.3 × 10⁻¹⁶ Ω m² along b, 32.1 along a and 88.0 along c, with a harmonic mean of 39.7."]}, "run_times": {"this_property": ["r²SCAN+rVV10 single point with band energies, 9 runs (16 atoms, 81 k-points): from 26 s (bands at 37 k-points) to 4.3 min (bands at 1,109 k-points) on 16 vCPUs (AMD EPYC), summing to 16 min.", "BoltzTraP2, band interpolation and Boltzmann transport, 5 runs (16 atoms): from 3 s (4 bands, 37 irreducible k-points) to 8 s (5 bands, 1,109 irreducible k-points) on 4 vCPUs (AMD EPYC), summing to 21 s.", "Together these used 4.2 vCPU-hours."]}}